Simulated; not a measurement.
{"formula": "Sr4GeN4", "space_group": "C2/c", "property": "Bader charges", "method": {"name": "r²SCAN, with Bader's analysis of the density", "program": "our DFT code", "known_error": "In our tests on over 100 crystals, our DFT code's and VASP's mean charges of an element differed by 0.01 e in the median, and by about 0.3 e at most, in perchlorates, where our DFT code's match a calculation with all the electrons."}, "notes": ["A Bader charge is not an oxidation state: in a salt it's usually smaller, and in an alloy it also counts how the atoms share the space.", "Our own script averages the atoms' charges, and gives any maximum of the density on a bond between two like atoms of a non-metal or metalloid to those atoms.", "The remaining notes are on the crystal's structure and ground state.", "The gap in r²SCAN is typically 20 to 30% too narrow, by our tests."], "values": {"mean_charges_e": {"Sr": 1.41, "Ge": 1.79, "N": -1.86}, "mean_basin_volumes_Å3": {"Sr": 18.9, "Ge": 10.4, "N": 19.4}}, "structure": {"cell": {"a": 6.715, "b": 11.905, "c": 8.501, "beta": 105.75}, "sites": [["Sr", "8f", 0.1488, 0.1128, 0.4424], ["Sr", "8f", 0.2348, 0.3538, 0.1332], ["Ge", "4e", 0, 0.6247, 0.25], ["N", "8f", 0.0474, 0.27, 0.5921], ["N", "8f", 0.2461, 0.4602, 0.8397]], "relaxed_in": "r²SCAN", "starting_structure": "a calculated one from the Materials Project"}, "ground_state": {"method": "r²SCAN", "program": "our DFT code", "energy_above_hull_meV_per_atom": 24, "magnetic_order": "none"}, "notes_on_the_results": {"notes": ["The remaining notes are on the crystal's structure and ground state.", "The crystal lies 24 meV per atom above another structure of this formula, one from OQMD in space group P2_1/c."]}, "run_times": {"this_property": ["Our DFT code, r²SCAN single point with Bader charges (18 atoms, 120 k-points): 10 s on 16 vCPUs (AMD EPYC)."]}}